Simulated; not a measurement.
{"formula": "La2MoN4", "space_group": "P2_1/c", "property": "spin–orbit splittings at the band edges", "method": {"name": "r²SCAN with spin–orbit coupling", "program": "dft", "known_error": "In our tests on 11 semiconductors with no atom heavier than tellurium, r²SCAN's split-off energies were typically 5% under the measured ones (in Carrier and Wei, arXiv:cond-mat/0403409), while its gaps are usually too narrow, and its spin splittings have had only one test against measurement (Sakano et al., arXiv:1205.3005)."}, "notes": ["The bands, and so the gap, were made self-consistent with spin–orbit coupling, with no atom moved.", "The crystal has an inversion, which with time reversal keeps every level twofold, so no band's spins are split.", "Coordinates of k are in the reciprocal axes of the conventional cell.", "The remaining notes are on the crystal's structure and ground state.", "The gap in r²SCAN is typically 20 to 30% too narrow, by our tests."], "structure": {"cell": {"a": 5.995, "b": 7.397, "c": 11.405, "beta": 117.04}, "sites": [["La", "4e", 0.0249, 0.0055, 0.3011], ["La", "4e", 0.2977, 0.6591, 0.5682], ["Mo", "4e", 0.3506, 0.218, 0.585], ["N", "4e", 0.1309, 0.1671, 0.1362], ["N", "4e", 0.266, 0.5196, 0.0572], ["N", "4e", 0.2794, 0.1773, 0.9234], ["N", "4e", 0.3108, 0.7473, 0.7971]], "relaxed_in": "r²SCAN", "starting_structure": "a guess, made by putting other elements into another crystal's structure, and relaxing or resizing it with learned potentials"}, "values": {"r²SCAN_gap_without_the_coupling_eV": 2.19, "r²SCAN_gap_with_the_coupling_eV": 2.18, "valence_top_at": "zone-boundary point k = (0.5, 0, 0)", "conduction_bottom_at": "zone-boundary point k = (0.5, 0, 0)", "valence_spin_splitting_meV": 0, "valence_spin_splitting_coefficient_α_eV_Å": 0, "conduction_spin_splitting_meV": 0, "conduction_spin_splitting_coefficient_α_eV_Å": 0}, "ground_state": {"method": "r²SCAN", "program": "dft", "energy_above_hull_meV_per_atom": 0, "magnetic_order": "none"}, "notes_on_the_results": {"notes": ["Without the coupling, neither edge is a threefold level that lies clear of the other bands, so no split-off energy is given."]}, "run_times": {"this_property": ["r²SCAN+SOC single point with band energies (28 atoms, 24 k-points, with a search for the band edges over many further k-points): 33 s on 16 vCPUs (AMD EPYC)."]}}